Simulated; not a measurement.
{"formula": "Rb2Te2", "space_group": "Pbam", "property": "infrared spectrum", "method": {"name": "r²SCAN+rVV10, from the harmonic vibrations at Γ and the Born charges, with the response to a field in r²SCAN", "program": "dft", "known_error": "In our tests of r²SCAN on 200 measured infrared and Raman lines of 41 crystals, half of the frequencies were within 1.6% and nine in ten within 7%, soft ones worst, but no intensity was compared with a measurement."}, "notes": ["Only a few kinds of bond are examined in naming a mode's motion, so it may also stretch others.", "The lines are at their harmonic, transverse frequencies. Stability away from Γ wasn't calculated. Intensities are areas, averaged over directions and for a mole of the formula as it's written. A relative one has the largest as 100, and is null where symmetry forbids the line. Brackets give the direction of the field that is absorbed. Only the main shares of the kinetic energy are given.", "The values leave out spin–orbit coupling.", "The remaining notes are on the crystal's structure and ground state.", "Without spin–orbit coupling, a narrow gap in r²SCAN+rVV10 of a compound of Sb, Te, Hg or Tl can be too wide as well as too narrow."], "caution": "The crystal's structure or ground state is in some doubt; see the notes after the results.", "values": {"infrared_active_lines": 7, "strongest_line_cm-1": 93, "its_intensity_km_per_mol": 62.6, "total_intensity_km_per_mol": 180, "highest_polar_longitudinal_frequency_cm-1": 118, "lines": [{"frequency_cm-1": 26, "symmetry": "B2u (∥ b)", "relative_intensity": 9, "raman_active": false, "kinetic_energy": "Te 76%, Rb 24%", "motion": "shifts Te₂ groups"}, {"frequency_cm-1": 44, "symmetry": "Au", "relative_intensity": null, "raman_active": false, "kinetic_energy": "Te 55%, Rb 45%", "motion": "shifts Te₂ groups"}, {"frequency_cm-1": 49, "symmetry": "B2g", "relative_intensity": null, "raman_active": true, "kinetic_energy": "Rb 54%, Te 46%"}, {"frequency_cm-1": 54, "symmetry": "B3u (∥ a)", "relative_intensity": 1, "raman_active": false, "kinetic_energy": "Te 97%", "motion": "shifts Te₂ groups"}, {"frequency_cm-1": 56, "symmetry": "Ag", "relative_intensity": null, "raman_active": true, "kinetic_energy": "Rb 51%, Te 49%"}, {"frequency_cm-1": 63, "symmetry": "B3g", "relative_intensity": null, "raman_active": true, "kinetic_energy": "Rb 100%"}, {"frequency_cm-1": 64, "symmetry": "B1g", "relative_intensity": null, "raman_active": true, "kinetic_energy": "Te 57%, Rb 43%", "motion": "turns Te₂ groups"}, {"frequency_cm-1": 69, "symmetry": "B3u (∥ a)", "relative_intensity": 17, "raman_active": false, "kinetic_energy": "Rb 86%"}, {"frequency_cm-1": 72, "symmetry": "B2u (∥ b)", "relative_intensity": 53, "raman_active": false, "kinetic_energy": "Rb 63%, Te 37%"}, {"frequency_cm-1": 73, "symmetry": "Ag", "relative_intensity": null, "raman_active": true, "kinetic_energy": "Rb 76%, Te 24%"}, {"frequency_cm-1": 76, "symmetry": "B3g", "relative_intensity": null, "raman_active": true, "kinetic_energy": "Te 100%", "motion": "turns Te₂ groups"}, {"frequency_cm-1": 80, "symmetry": "Au", "relative_intensity": null, "raman_active": false, "kinetic_energy": "Rb 55%, Te 45%"}, {"frequency_cm-1": 85, "symmetry": "B2g", "relative_intensity": null, "raman_active": true, "kinetic_energy": "Te 54%, Rb 46%"}, {"frequency_cm-1": 86, "symmetry": "B1g", "relative_intensity": null, "raman_active": true, "kinetic_energy": "Rb 83%, Te 17%"}, {"frequency_cm-1": 86, "symmetry": "B3u (∥ a)", "relative_intensity": 75, "raman_active": false, "kinetic_energy": "Rb 71%, Te 29%"}, {"frequency_cm-1": 91, "symmetry": "B2u (∥ b)", "relative_intensity": 33, "raman_active": false, "kinetic_energy": "Rb 72%, Te 28%"}, {"frequency_cm-1": 93, "symmetry": "B1u (∥ c)", "relative_intensity": 100, "raman_active": false, "kinetic_energy": "Rb 60%, Te 40%"}, {"frequency_cm-1": 95, "symmetry": "B1g", "relative_intensity": null, "raman_active": true, "kinetic_energy": "Rb 73%, Te 27%"}, {"frequency_cm-1": 96, "symmetry": "Ag", "relative_intensity": null, "raman_active": true, "kinetic_energy": "Rb 72%, Te 28%"}, {"frequency_cm-1": 161, "symmetry": "B1g", "relative_intensity": null, "raman_active": true, "kinetic_energy": "Te 99%", "motion": "stretches Te–Te"}, {"frequency_cm-1": 165, "symmetry": "Ag", "relative_intensity": null, "raman_active": true, "kinetic_energy": "Te 99%", "motion": "stretches Te–Te"}]}, "structure": {"cell": {"a": 5.774, "b": 11.036, "c": 4.845}, "sites": [["Rb", "4g", 0.1679, 0.1344, 0], ["Te", "4h", 0.1432, 0.3959, 0.5]], "relaxed_in": "r²SCAN+rVV10", "starting_structure": "a calculated one from the Materials Project"}, "ground_state": {"method": "r²SCAN+rVV10", "program": "dft", "energy_above_hull_meV_per_atom": 0, "magnetic_order": "none"}, "notes_on_the_results": {"notes": ["By symmetry, the optical modes are 4Ag + 4B1g + 2B2g + 2B3g, seen in Raman spectra alone; B1u + 3B2u + 3B3u, seen in infrared spectra alone; and 2Au, seen in neither.", "The Born charges, as means over directions and each element's atoms, are 1.19 for Rb and −1.19 for Te. A line's dipole needn't follow from the mean Born charges, since their principal values run from −1.85 to −0.44 for Te.", "The remaining notes are on the crystal's structure and ground state.", "Only estimates put some other structures of this formula higher, so one may still be lower. They rest on stored DFT results in the DFT code's r²SCAN, shifted by a fit to the scale of the DFT code's r²SCAN+rVV10. Only the shift depends on structures that a learned potential relaxed."]}, "run_times": {"this_property": ["r²SCAN+rVV10 finite-difference Γ-point phonons with their ground state (8 atoms, 80 k-points): 37 s on 16 vCPUs (AMD EPYC).", "r²SCAN DFPT permittivity and Born charges with their ground state (8 atoms, 80 k-points, further k-points of its own for the field's response): 47 s on 16 vCPUs (AMD EPYC).", "Together these used 22 vCPU-minutes."]}}